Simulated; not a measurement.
{"property": "how strain changes a hop's barrier", "host": "monoclinic HfO2", "formula": "HfO2", "defect": "S on a site of O paired with a vacancy of O", "symbol": "S_O–v_O", "method": "Plane-wave PAW DFT, in a supercell of 144 sites with one k-point away from Γ, Gaussian smearing of 0.01 eV and no symmetry, at 0 K and without vibrations, dispersion or spin–orbit coupling. The starts are the lowest form and the highest saddle of the lowest path for long-range travel that a search with elastic bands had found in r²SCAN, without strain and with an older build. That path keeps the vacancy within 4.2 Å of the guest. r²SCAN relaxed the atoms to 0.005 eV/Å without strain, and to 0.01 at each strain of the series. The saddle, to twice those forces, came from a minimum-mode search that tested its curvature and order once but not its ends, and was mostly followed by relaxations across that mode and our own Newton steps along it. HSE06 and PBEsol each moved the atoms again, without strain. Each method has its own lattice and elastic constants, and its cutoff's middle is 570 eV in r²SCAN, 510 eV in HSE06 and 510 eV in PBEsol. Each relaxed cell was searched for lower electronic states. A strained one starts from the unstrained structure and magnetic order, so another form may come lower under strain. Dipoles come from the stress less the perfect supercell's, averaged over the defect's own symmetry. Charged formation energies have Kumagai and Oba's correction, with r²SCAN's static permittivity and its slope in the strain. Their dipoles take the band edge's own slope, in place of the program's estimated offset. A barrier is a plain difference of energies.", "known_error": "This kind missed its check against measurements. The main methods missed five measured migration volumes, all small, by 93% of their mean size on average. Only one was in a host with a gap, germanium, where r²SCAN has the right sign but over twice the size. No saddle's anisotropy was checked. A migration volume can depend on the supercell's size, mostly in oxides and Ge. In r²SCAN a larger supercell changed 13 of 77 migration volumes by over 10% and 0.5 Å³, with a median of 19% among those. Ten of them were among the 32 in oxides, and two among the five in Ge.", "definitions": "Strain and stress are positive in tension. The conventional cell's a lies along x and its b in the plane of x and y, and tensors are listed as xx, yy, zz, yz, xz and xy. The elastic dipole is minus the formation energy's slope in the strain, with the atoms' chemical potentials fixed. The relaxation volume is that energy's slope in the pressure, where 1 Å³ is 6.24 meV/GPa. It's the crystal's change of volume at a fixed number of sites. An atom's listed neighbours are only its nearest, and may leave out bonds that are over about a tenth longer. So these volumes and the series leave out the new site that a vacancy's atom may take elsewhere, which its formation volume and enthalpy would include. A charged defect's values depend on where its electrons go, and have the Fermi level tied to the valence band's top unless they name the conduction band. Where a strain splits either edge, dipoles and slopes take its mean. The barrier is the saddle's energy over the lowest form's, which needn't lie beside it, and leaves out the defect's formation. The migration dipole is the saddle's less the mean over the lowest form's orientations, and a positive migration volume means that pressure raises the barrier. Under biaxial strain the crystal is a film on the named plane with a free face, and under uniaxial stress a bar along the named direction with free sides, both by linear elasticity.", "notes": ["Another form lay within 0.15 eV of the lowest, and could fall below it under strain.", "This charge needn't be the stable one at a given Fermi level.", "Without strain, one such path runs only within one plane, or any equivalent one, and the search found none as low that spreads further."], "host_crystal": {"space_group": "P2_1/c", "a_b_c_Å": {"r²SCAN": [5.113, 5.182, 5.295], "HSE06": [5.127, 5.174, 5.302], "PBEsol": [5.096, 5.177, 5.271]}, "β_in_r²SCAN_degrees": 99.5, "volume_per_atom_Å3": {"r²SCAN": 11.53, "HSE06": 11.56, "PBEsol": 11.43}, "bulk_modulus_GPa": {"r²SCAN": 195, "HSE06": 209, "PBEsol": 185}, "elastic_constants_in_r²SCAN_GPa": {"C11": 346, "C12": 180, "C13": 97, "C15": 48, "C22": 431, "C23": 173, "C25": -9, "C33": 280, "C35": 8, "C44": 96, "C46": -11, "C55": 100, "C66": 142}, "band_gap_eV": {"r²SCAN": 4.59, "HSE06": 5.72, "PBEsol": 3.97}, "gap_under_pressure_meV_per_GPa": {"r²SCAN": 5.4, "HSE06": 0.4, "PBEsol": 9.3}}, "lowest_form": {"charge": 2, "net_spin_μB": 0, "structure_in_r²SCAN": {"point_group_within_0.1_Å": "1", "in_words": "One S lies between the sites, with 4 Hf at 2.43 to 2.71 Å and 5 O at 2.65 to 2.82 Å. A site of O, which in the perfect crystal has 3 neighbours at a mean 2.08 Å, is empty, with 3 Hf at 2.23 to 2.33 Å from its middle. A site of O, which in the perfect crystal has 3 neighbours at a mean 2.08 Å, is empty, with 3 Hf at 2.15 to 2.31 Å from its middle. The host's other largest moves are Hf by 0.31 Å and O by 0.31 Å.", "nearest_atoms_Å": ["S 0.13 -0.31 0.24", "Hf 1.54 1.69 1.41", "Hf -1.57 -1.05 1.94", "Hf 2.05 -1.42 -1.08", "Hf -0.64 -1.00 -3.42", "Hf -1.21 1.48 -0.73", "O -0.62 -0.11 3.56", "O -2.61 0.18 0.33", "O 0.62 2.35 -0.43", "O 2.75 0.13 0.23", "O 0.15 -2.19 2.29", "O 0.78 -2.96 -0.48"]}, "Bader_charges_and_volumes_in_r²SCAN": "S -1.21 e and 22.5 Å³; the perfect host's Hf +2.73 e and 9.8 Å³; the perfect host's O -1.36 e and 12.4 Å³", "elastic_dipole_eV": {"r²SCAN": [13.1, 12.3, 9.3, -3.8, 3.1, -0.2], "HSE06": [12.5, 11.8, 9.7, -3.6, 3.3, -0.3], "PBEsol": [11.3, 11.9, 7.6, -3.5, 3.0, -0.4]}, "relaxation_volume_Å3": {"r²SCAN": 8.5, "HSE06": 8.1, "PBEsol": 7.5}, "relaxation_volume_with_the_Fermi_level_at_the_conduction_band_Å3": {"r²SCAN": 10.2, "HSE06": 8.2, "PBEsol": 10.5}}, "saddle": {"charge": 2, "net_spin_μB": 0, "structure_in_r²SCAN": {"point_group_within_0.1_Å": "1", "in_words": "One S has 4 Hf at 2.38 to 2.45 Å and 5 O at 2.70 to 2.82 Å, and lies 0.19 Å from a site of O, which in the perfect crystal has 4 neighbours at a mean 2.20 Å. One O lies between the sites, with 1 Hf at 2.08 Å, 1 Hf at 2.36 Å and 2 Hf at 2.57 to 2.65 Å. A site of O, which in the perfect crystal has 3 neighbours at a mean 2.08 Å, is empty, with 2 Hf at 2.04 to 2.14 Å and 1 Hf at 2.33 Å from its middle. A site of O, which in the perfect crystal has 3 neighbours at a mean 2.08 Å, is empty, with 3 Hf at 2.15 to 2.22 Å from its middle. The host's other largest moves are O by 0.33 Å.", "nearest_atoms_Å": ["O -0.81 -0.20 -0.07", "S 2.08 0.02 -0.25", "Hf -2.54 -1.39 1.00", "Hf 0.31 1.33 0.80", "Hf -2.27 1.60 -1.38", "Hf 0.71 -1.18 -1.90", "O 1.13 0.12 2.40", "Hf -0.07 -1.07 3.55", "Hf 2.60 -1.67 1.35", "Hf 3.09 1.73 -1.59", "O 2.35 0.16 -2.94", "O 1.40 -2.62 -0.41", "O 1.36 2.70 -0.45", "O 4.24 -0.36 1.52"]}, "Bader_charges_and_volumes_in_r²SCAN": "S -1.15 e and 19.3 Å³; O -1.39 e and 15.4 Å³", "elastic_dipole_eV": {"r²SCAN": [14.0, 20.1, 16.6, -2.6, 6.2, -2.3], "HSE06": [15.0, 20.1, 18.8, -1.6, 5.6, -3.3], "PBEsol": [11.6, 19.2, 13.9, -3.4, 6.7, -1.7]}, "relaxation_volume_Å3": {"r²SCAN": 11.7, "HSE06": 12.6, "PBEsol": 9.9}, "relaxation_volume_with_the_Fermi_level_at_the_conduction_band_Å3": {"r²SCAN": 13.4, "HSE06": 12.8, "PBEsol": 12.9}}, "hop": {"largest_moves_between_its_ends": "O by (0.4, 0.9, -2.5) Å, Hf by (0.8, 0.0, -1.1) Å and S by (1.0, -0.4, -0.1) Å", "barrier_eV": {"r²SCAN": 2.5, "HSE06": 2.5, "PBEsol": 2.38}, "migration_dipole_eV": {"r²SCAN": [0.9, 7.8, 7.2, -2.6, 3.1, -2.3], "HSE06": [2.5, 8.4, 9.1, -1.6, 2.2, -3.3], "PBEsol": [0.2, 7.3, 6.4, -3.4, 3.7, -1.7]}, "migration_volume_Å3": {"r²SCAN": 3.2, "HSE06": 4.6, "PBEsol": 2.4}, "slopes_of_the_barrier": {"meV_per_%_of_biaxial_strain": {"(0 0 1)": {"r²SCAN": -8, "HSE06": -17, "PBEsol": -5}}, "meV_per_%_of_strain_under_uniaxial_stress": {"[1 0 0]": {"r²SCAN": 44, "HSE06": 29, "PBEsol": 51}}}, "classical_rates_with_an_assumed_prefactor_of_1e13_per_s": {"at_400_°C": {"log10_of_hops_per_s": {"r²SCAN": -5.7, "HSE06": -5.8, "PBEsol": -4.8}, "factor_at_1_GPa_of_pressure": {"r²SCAN": 0.71, "HSE06": 0.61, "PBEsol": 0.77}, "range_of_the_methods_in_decades": 1.0}, "at_1000_°C": {"log10_of_hops_per_s": {"r²SCAN": 3.1, "HSE06": 3.1, "PBEsol": 3.6}, "factor_at_1_GPa_of_pressure": {"r²SCAN": 0.83, "HSE06": 0.77, "PBEsol": 0.87}, "range_of_the_methods_in_decades": 0.5}}}, "agreement_of_the_methods": "Each of the defect's volumes and slopes has 3 methods. Of the 7 that aren't close to zero, they agree on every sign, and their range is a median 22% of the largest size.", "series_in_r²SCAN": {"hydrostatic_pressure": {"volume_change_%": [-1.5, 0.0, 1.5], "pressure_GPa": [2.81, 0.0, -3.03], "lowest_form": {"mean_distance_from_S_to_its_4_nearest_Hf_Å": [2.551, 2.56, 2.571], "mean_distance_from_an_empty_site_of_O_to_its_neighbours_Å": [2.242, 2.251, 2.263]}, "saddle": {"mean_distance_from_S_to_its_4_nearest_Hf_Å": [2.406, 2.417, 2.432], "mean_distance_from_an_empty_site_of_O_to_its_neighbours_less_any_that_has_left_its_site_Å": [2.165, 2.177, 2.195]}, "barrier_eV": [2.54, 2.497, 2.418]}, "biaxial_strain_on_(0 0 1)": {"strain_%": [-2.0, -1.0, 0.0, 1.0, 2.0], "stress_GPa": [-8.93, -4.41, 0.0, 4.25, 8.31], "volume_change_per_unit_strain": 1.05, "lowest_form": {"mean_distance_from_S_to_its_4_nearest_Hf_Å": [2.528, 2.543, 2.56, 2.577, 2.594], "mean_distance_from_an_empty_site_of_O_to_its_neighbours_Å": [2.227, 2.239, 2.251, 2.264, 2.277]}, "saddle": {"mean_distance_from_S_to_its_4_nearest_Hf_Å": [2.402, 2.409, 2.417, 2.428, 2.442], "mean_distance_from_an_empty_site_of_O_to_its_neighbours_less_any_that_has_left_its_site_Å": [2.151, 2.163, 2.177, 2.193, 2.212]}, "barrier_eV": [2.483, 2.498, 2.497, 2.481, 2.445]}, "uniaxial_stress_along_[1 0 0]": {"strain_%": [-1.0, 0.0, 1.0], "stress_GPa": [-2.36, 0.0, 2.48], "volume_change_per_unit_strain": 0.52, "lowest_form": {"mean_distance_from_S_to_its_4_nearest_Hf_Å": [2.556, 2.56, 2.565], "mean_distance_from_an_empty_site_of_O_to_its_neighbours_Å": [2.25, 2.251, 2.254]}, "saddle": {"mean_distance_from_S_to_its_4_nearest_Hf_Å": [2.414, 2.417, 2.422], "mean_distance_from_an_empty_site_of_O_to_its_neighbours_less_any_that_has_left_its_site_Å": [2.172, 2.177, 2.183]}, "barrier_eV": [2.446, 2.497, 2.531]}}, "run_times": ["r²SCAN relaxation and search for lower states of the perfect supercell, in the DFT code (144 atoms): 178 s on 16 vCPUs (AMD EPYC).", "r²SCAN relaxation and search for lower states, in the DFT code (143 atoms): 196 s on 16 vCPUs (Intel Xeon).", "r²SCAN relaxations and searches for lower states under strain of the perfect supercell, in the DFT code, 3 runs (144 atoms): 237 to 475 s each on 16 vCPUs (AMD EPYC).", "r²SCAN relaxations and searches for lower states under strain, in the DFT code (143 atoms): 2,637 s on 16 vCPUs (Intel Xeon).", "r²SCAN saddle search and search for lower states, in the DFT code (143 atoms): 541 s on 16 vCPUs (AMD EPYC).", "r²SCAN saddle searches and searches for lower states under strain, in the DFT code (143 atoms): 1,634 s on 16 vCPUs (AMD EPYC).", "HSE06 relaxation and search for lower states of the perfect supercell, in the DFT code (144 atoms): 42 s on one H200.", "HSE06 relaxation and search for lower states, in the DFT code (143 atoms): 42 s on one H200.", "HSE06 saddle search and search for lower states, in the DFT code (143 atoms): 44 s on one H200.", "PBEsol relaxation and search for lower states of the perfect supercell, in the DFT code (144 atoms): 105 s on 8 vCPUs (AMD EPYC).", "PBEsol relaxation and search for lower states, in the DFT code (143 atoms): 206 s on 8 vCPUs (AMD EPYC).", "PBEsol saddle search and search for lower states, in the DFT code (143 atoms): 199 s on 8 vCPUs (AMD EPYC)."]}